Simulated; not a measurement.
{"fragment": "CHOH", "formula": "CH2O", "face": "Mo₅Si₃(110)", "about": "Part of a network of reactions for the thermal atomic layer deposition of Mo5Si3 on itself. The slab was cut from the crystal at rev-vdW-DF2's lattice (a = 9.661, c = 4.905 Å), and is 6.8 Å thick, with its lowest 39% of atoms held and Si outermost. In rev-vdW-DF2 it had the lowest surface energy of 18 endings of 3 low-index faces that aren't polar, each in its smallest cell, at chemical potentials midway between those of the film's equilibria with its two neighbouring solids. In rev-vdW-DF2's tests of this slab with Cl, CO and an adatom, a finer k-mesh than the energies' moved an energy of adsorption by up to 0.01 eV (0.7%), a wider cell (where the site was the same) by 0.010 eV (0.5%), and more held layers by 0.11 eV (5.8%), where the percentages are of those energies' mean size.", "method": "Plane-wave PAW DFT. rev-vdW-DF2 made the structures and vibrations, from starts that learned potentials proposed, and r²SCAN+rVV10, optB88-vdW and RPBE are single points on those structures. optB88-vdW is close kin to rev-vdW-DF2, so their agreement shows little, and RPBE has no dispersion, so it binds large fragments too weakly. A star marks what is adsorbed. Each fragment is alone in its cell on a clean face, where a film that grows is crowded and rough. Energies are electronic, with no zero-point energy unless they say so. The slab is Mo30Si24, with its lowest 21 atoms held, in a cell of 1.01 nm² by 22.5 Å, with a dipole correction. Its k-mesh is 2×2 shifted for structures and 3×3 for energies, which are extrapolated from a Gaussian smearing of 0.2 eV. Each energy had a search for lower electronic states. rev-vdW-DF2's also tested for a magnet, and the other methods have spin only where it found one. Free molecules and solids were relaxed in rev-vdW-DF2 too, in cells and meshes of their own, and each method has one cutoff for them and the slab. Atoms count as bonded within 1.22 times the sum of their covalent radii plus 0.1 Å, and hollows of different stacking aren't told apart. Wavenumbers are with the slab held still, so by the reduced mass the stretch of a bond to one of its atoms is too low, by up to about half where that atom is much the lighter.", "search": "The learned potential PET-MAD relaxed 40 starts, which were made by docking it at random sites. It then tried 16 changes to the lowest. Another learned potential relaxed 96 more starts. DFT relaxed 5 of the proposed structures.", "known_errors": ["Against 9 binding energies of H, O and small molecules on Ru, Rh and Ir, derived from measurements, the mean absolute error was 0.33 eV (29% of the mean size) in rev-vdW-DF2, 0.49 (43%) in r²SCAN+rVV10, 0.33 (29%) in optB88-vdW and 0.29 (25%) in RPBE. In rev-vdW-DF2, all of them were too strong. RPBE's error is mostly that of NH₃ and two alkanes, which it binds too weakly or not at all. In rev-vdW-DF2, 7 differences between them of over 0.2 eV (0.61 on average) were 25% off, and 100% had the right sign. So rev-vdW-DF2 missed our pass mark (0.2 eV and 25%, with differences under 50% off and 85% right in sign). Trends between faces are barely tested. No measured case had a halogen, a precursor or a large ligand, or was on Mo or a compound.", "A random 75 early fragments were searched again, about three times as hard and from another seed. In rev-vdW-DF2 that found a state over 0.1 eV lower (3% of a mean formation energy) in 6 of them, by at most 0.8 eV. The larger ones among them had had about 50 to 65 starts on PET-MAD, where later ones have 112."], "formation_energy_eV": {"reaction": "CH4(g) + H2O(g) → CHOH* + 2 H2(g)", "rev-vdW-DF2": 1.41, "r²SCAN+rVV10": 1.55, "optB88-vdW": 1.39, "RPBE": 2.22, "range": "0.83 eV, 51% of their mean size (0.16 eV without RPBE)", "signs": "agree"}, "in_rev-vdW-DF2": {"bonded": "C to 2 Mo; O to 1 Si", "bonds_to_the_slab_Å": {"C1–Mo(s)": [2.12, 2.12], "O3–Si(s)": [1.91]}, "own_bonds_Å": {"C1–H2": 1.1, "C1–O3": 1.56, "O3–H4": 0.99}, "bader_charge_e": -0.88, "bader_charges_e": {"C1": -0.33, "H2": 0.05, "O3": -1.16, "H4": 0.56}, "work_function_eV": {"clean": 4.92, "with_it": 4.61}, "d_band_centre_of_the_bonded_atoms_when_clean_eV": -0.32, "largest_move_of_a_slab_atom_Å": 0.22, "poses_and_their_eV_above_it_on_the_structures_mesh": [["C to 2 Mo; O to 1 Si", 0.0], ["C to 2 Si; O to 1 Mo", 0.09], ["C to 2 Mo", 0.1], ["C to 2 Si", 0.16]], "structure_Å": "C1 0.00 0.00 0.65; H2 0.36 -0.28 1.64; O3 -1.12 1.05 0.92; H4 -1.88 0.60 1.36; Mo(s) 1.26 0.71 -0.91; Mo(s) -0.60 -1.31 -0.91; Si(s) -1.65 1.56 -0.85"}, "run_times": ["a search for a fragment's poses with the learned potential PET-MAD (58 atoms): 138 s on 16 vCPUs (Intel Xeon).", "relaxations with a learned potential, and not DFT (58 atoms): 16 s on one shared H100.", "rev-vdW-DF2 relaxation of a slab, 6 runs (54 to 58 atoms): 20 to 108 s each on 16 vCPUs (AMD EPYC, Intel Xeon).", "rev-vdW-DF2 single point on a slab, with a search for lower electronic states, 4 runs (54 to 58 atoms): 14 to 279 s each on 16 vCPUs (AMD EPYC, Intel Xeon).", "r²SCAN+rVV10 single point on a slab, with a search for lower electronic states, 2 runs (54 to 58 atoms): 71 to 105 s each on 16 vCPUs (AMD EPYC, Intel Xeon).", "optB88-vdW single point on a slab, with a search for lower electronic states, 2 runs (54 to 58 atoms): 19 to 32 s each on 16 vCPUs (AMD EPYC).", "RPBE single point on a slab, with a search for lower electronic states, 2 runs (54 to 58 atoms): 16 to 33 s each on 16 vCPUs (AMD EPYC).", "rev-vdW-DF2 force constants of an adsorbate by finite differences in the DFT code (58 atoms): 187 s on 16 vCPUs (AMD EPYC)."]}